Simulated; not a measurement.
{"formula": "CaIn2P2", "space_group": "P6_3/mmc", "property": "Raman spectrum", "method": {"name": "harmonic modes at Γ, from force constants, Born charges and Raman tensors by perturbation theory in r²SCAN, with Placzek's formula for a powder's areas at 532 nm and 300 K, off resonance", "program": "The DFT code, with our own scripts for the modes, their symmetries and their areas", "known_error": "In our tests on 40 insulators, half of 110 measured Raman lines were met within 1.4%, and nine in ten within 7%; the line of largest area was the one that is measured strongest in 8 of 10 crystals (whose spectra we took from memory), and no efficiency was set against a measured one."}, "notes": ["Strongest means of largest area. Widths aren't calculated, and a narrow line may stand taller.", "Only a few kinds of bond are examined in naming a mode's motion, so it may also stretch others."], "caution": "Some of these results are doubtful; see the notes after them.", "values": {"lines_allowed_by_symmetry": 6, "strongest_line_cm-1": 163, "strongest_line_percent_of_area": 76, "strongest_line_efficiency_1e-9_per_cm_per_sr": 3400, "total_efficiency_1e-9_per_cm_per_sr": 4500, "lines": [{"frequency_cm-1": 55, "symmetry": "E2g", "area_percent_of_strongest": "<1", "kinetic_energy_and_motion": "In 87%"}, {"frequency_cm-1": 65, "symmetry": "E1g", "area_percent_of_strongest": 18, "kinetic_energy_and_motion": "In 89%"}, {"frequency_cm-1": 163, "symmetry": "A1g", "area_percent_of_strongest": 100, "kinetic_energy_and_motion": "In 79%, P 21%"}, {"frequency_cm-1": 259, "symmetry": "E1g", "area_percent_of_strongest": 3, "kinetic_energy_and_motion": "P 89%; stretches In–P"}, {"frequency_cm-1": 260, "symmetry": "E2g", "area_percent_of_strongest": 2, "kinetic_energy_and_motion": "P 87%; stretches In–P"}, {"frequency_cm-1": 286, "symmetry": "A1g", "area_percent_of_strongest": 8, "kinetic_energy_and_motion": "P 79%, In 21%; stretches In–P"}], "optical_modes_by_where_symmetry_allows_them": {"Raman": "2A1g + 2E1g + 2E2g", "infrared": "2A2u + 2E1u", "neither Raman nor infrared": "2B1g + 3B2u + 3E2u"}, "mean_electronic_permittivity": 10.13}, "structure": {"cell": {"a": 4.048, "c": 17.479}, "sites": [["Ca", "2a", 0, 0, 0], ["In", "4f", "1/3", "2/3", 0.1701], ["P", "4f", "1/3", "2/3", 0.6027]], "relaxed_in": "r²SCAN", "starting_structure": "a measured one from the Crystallography Open Database"}, "ground_state": {"method": "r²SCAN", "program": "dft", "energy_above_hull_meV_per_atom": 0, "magnetic_order": "none"}, "notes_on_the_results": {"notes": ["In the vibration at 163 cm⁻¹, with the largest move of an atom taken as 0.1 Å, the first-order changes of length include +0.20 Å for In–In (2.79 Å long) and −0.06 Å for Ca–P (2.95 Å long).", "With a least direct gap of only 1.04 eV in r²SCAN, the Raman strengths are rough, and in our test a gap of 1.2 eV gave ZnO the wrong strongest line. They grow fast as a gap narrows, so any error in the gap shows in them, and a laser of 2.33 eV that is near the real gap, or above it, gives other strengths, by resonance.", "A separate calculation of its harmonic spectrum, by frozen waves, found no imaginary mode at its own wavevectors.", "The remaining notes are on the crystal's structure and ground state.", "At its size, the gap in r²SCAN is typically 20 to 40% too narrow, by our tests, and can be under half the real one."]}, "run_times": {"this_property": ["r²SCAN DFPT Γ-point phonons, permittivity and Born charges with their ground state (10 atoms, 128 k-points, further k-points of its own for the field's response): 95 s on 16 vCPUs (Intel Xeon).", "r²SCAN DFPT Raman tensors and χ⁽²⁾ with their ground state (10 atoms, 72 k-points, 432-point k-mesh for the density and further k-points of its own for the field's response): 3.4 min on 16 vCPUs (AMD EPYC).", "Together these used 79 vCPU-minutes."]}}